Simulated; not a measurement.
{"series": "Hyperfine couplings: single H atoms in oxygen vacancies in amorphous In–Ga–Zn oxide (In:Ga:Zn = 1:2:1)", "what_changes": "the site", "about": "These values are gathered from the members' own records, and the series may have further members that aren't given here. A pair of members is compared in the methods that have both. The methods disagree on it if two put it in opposite orders, each by more than any stated margin, and it's otherwise too close to tell if one is within that margin. Signs are counted likewise. A percentage is null where the mean size is within the margin. Agreement between methods doesn't show that they're right.", "quantities": [{"quantity": "the standard deviation of the whole ESR pattern at charge 0 (with one electron trapped on metals), in mT", "methods_and_checks": ["Plane-wave PAW DFT in VASP 6.6.1, with the potentials In_d, Ga_d_GW, Zn, O and H, at 450 eV, in a periodic amorphous cell of about 72 metal atoms, made self-consistent at the one k-point (¼, ¼, ¼). Each run begins with a rough one in PBEsol, which in a charged cell gives a BRMIX warning, as it starts from neutral atoms. Every run is a single point at a structure that r²SCAN relaxed in our DFT code, in a cell that a learned potential had quenched. A defect's structure is a minimum from a search about one site. It needn't be the lowest there, nor its charge the stable one. The cell has one defect for about 100 O, and a uniform background cancels any charge. Its O are matched to the perfect film's by the least movement, which also names any vacant site, and a distance from the defect is from the nearest of that site and its H. r²SCAN and LAK are meta-GGAs, and HSE06 is a screened hybrid. A hyperfine coupling, as ESR or ENDOR sees it, is between the cell's one unpaired electron and a nucleus, with the atoms at rest, scalar relativity and no spin–orbit coupling. It has an isotropic (Fermi contact) part and a dipolar one, and its principal values include both. The core's polarisation is included for O, and left out for the metals. The nuclear g-factors are 5.586 for ¹H, −0.758 for ¹⁷O, 1.231 for ¹¹⁵In, 1.344 for ⁶⁹Ga and 0.350 for ⁶⁷Zn, from PySCF's table. An atom's spin is that within its own sphere, so the atoms' spins add up to less than one, and H's small sphere holds only about 37% of a neutral H atom's. The spread is the share of the atoms over which the spin lies, by the participation ratio of their spins' sizes. The pattern's standard deviation is that in field of all the ESR lines together, resolved splittings included, from the couplings of all the cell's In, Ga and H, taken as those isotopes, over all directions, at a g of 2 and in a much greater field. It isn't one line's width, and where one nucleus gives most of it, ESR may see separate lines. In, Ga and Zn count as bonded to O within 2.65, 2.35 and 2.5 Å, and to H within 2.45, 2.2 and 2.25, and H to O within 1.3. Such a form is almost never the stable one, and many sites have none. Of about 2,100, 99% lay over the mean of the two neighbouring charges in HSE06, and a neutral H atom by 1.7 to 3.2 eV. In eight small radicals in r²SCAN, each element's largest principal values were on average within 3% of those of PySCF with all electrons. In another, whose spin lies in a p orbital of O, r²SCAN's isotropic part there was 50% too large, and HSE06's 4%. At a Zn with spin in its d shell, the core's term that is left out can exceed the isotropic coupling. In six defects' cells in r²SCAN, four k-points moved the largest isotropic coupling by at most 3%, though in three the gap closed, so a larger cell, which wasn't tried, might not hold the electron so. LAK's and HSE06's values are at r²SCAN's structure, and would differ at their own. No second code has repeated a film. Against the largest principal values at ten nuclei, of interstitial Zn in ZnSe, H in CaF₂, muonium in MgO and the radicals ZnH, GaO and InO, HSE06's median miss was 5%, with eight within 30%, which passes our bars of 15% and three quarters. r²SCAN's was 5%, and LAK's 6%. But the only Ga and In among them, in GaO and InO, were 46 and 68% too small in HSE06, 30 and 44% in r²SCAN, and 10 and 12% in LAK. We found no measured coupling of a vacancy, or in a film."], "members": [{"member": "cell 1, site 132"}, {"member": "cell 1, site 136", "r²SCAN": 58.0, "LAK": 59.8, "HSE06": 59.9}, {"member": "cell 1, site 142"}, {"member": "cell 2, site 126", "note": "Its form is shallow in r²SCAN, and may ionise in a larger cell. Its form lies over another that a wider search found at its site.", "r²SCAN": 399.5, "LAK": 394.2, "HSE06": 426.3}, {"member": "cell 2, site 98", "note": "Its form is shallow in r²SCAN, and may ionise in a larger cell.", "r²SCAN": 224.4, "LAK": 214.0, "HSE06": 247.5}, {"member": "cell 3, site 106", "note": "Its form lies over another that a wider search found at its site."}, {"member": "cell 3, site 118", "r²SCAN": 140.9, "LAK": 135.1, "HSE06": 150.1}, {"member": "cell 3, site 150", "r²SCAN": 516.8, "LAK": 533.9, "HSE06": 549.1}, {"member": "cell 4, site 139", "r²SCAN": 303.3, "LAK": 297.5, "HSE06": 333.9}, {"member": "cell 4, site 81", "note": "Its form is shallow in r²SCAN, and may ionise in a larger cell.", "r²SCAN": 726.5, "LAK": 768.0, "HSE06": 779.9}, {"member": "cell 5, site 151", "r²SCAN": 229.0, "LAK": 218.8, "HSE06": 238.7}, {"member": "cell 5, site 163", "note": "Its form lies over another that a wider search found at its site."}, {"member": "cell 6, site 119", "note": "Its form is shallow in r²SCAN, and may ionise in a larger cell.", "r²SCAN": 226.6, "LAK": 226.7, "HSE06": 249.4}, {"member": "cell 6, site 138"}, {"member": "cell 6, site 161", "note": "Its form is shallow in r²SCAN, and may ionise in a larger cell.", "r²SCAN": 174.0, "LAK": 171.8, "HSE06": 174.8}, {"member": "cell 7, site 159", "note": "Its form is shallow in r²SCAN, and may ionise in a larger cell. Its form is a separate and much higher structure.", "r²SCAN": 142.5, "LAK": 151.3, "HSE06": 150.9}, {"member": "cell 7, site 89", "note": "Its form is shallow in r²SCAN, and may ionise in a larger cell.", "r²SCAN": 220.8, "LAK": 223.2, "HSE06": 229.9}, {"member": "cell 7, site 97", "note": "Its form lies over another that a wider search found at its site.", "r²SCAN": 309.3, "LAK": 310.5, "HSE06": 333.4}, {"member": "cell 8, site 113", "note": "Its form is shallow in r²SCAN, and may ionise in a larger cell.", "r²SCAN": 90.6, "LAK": 94.3, "HSE06": 93.5}, {"member": "cell 8, site 122", "note": "Its form lies over another that a wider search found at its site.", "r²SCAN": 161.3, "LAK": 165.8, "HSE06": 165.6}, {"member": "cell 8, site 91", "r²SCAN": 832.0, "LAK": 883.3, "HSE06": 861.8}]}, {"quantity": "⁶⁹Ga's isotropic coupling at the metal with the most spin at charge 0 (with one electron trapped on metals), in MHz", "methods_and_checks": ["Plane-wave PAW DFT in VASP 6.6.1, with the potentials In_d, Ga_d_GW, Zn, O and H, at 450 eV, in a periodic amorphous cell of about 72 metal atoms, made self-consistent at the one k-point (¼, ¼, ¼). Each run begins with a rough one in PBEsol, which in a charged cell gives a BRMIX warning, as it starts from neutral atoms. Every run is a single point at a structure that r²SCAN relaxed in our DFT code, in a cell that a learned potential had quenched. A defect's structure is a minimum from a search about one site. It needn't be the lowest there, nor its charge the stable one. The cell has one defect for about 100 O, and a uniform background cancels any charge. Its O are matched to the perfect film's by the least movement, which also names any vacant site, and a distance from the defect is from the nearest of that site and its H. r²SCAN and LAK are meta-GGAs, and HSE06 is a screened hybrid. A hyperfine coupling, as ESR or ENDOR sees it, is between the cell's one unpaired electron and a nucleus, with the atoms at rest, scalar relativity and no spin–orbit coupling. It has an isotropic (Fermi contact) part and a dipolar one, and its principal values include both. The core's polarisation is included for O, and left out for the metals. The nuclear g-factors are 5.586 for ¹H, −0.758 for ¹⁷O, 1.231 for ¹¹⁵In, 1.344 for ⁶⁹Ga and 0.350 for ⁶⁷Zn, from PySCF's table. An atom's spin is that within its own sphere, so the atoms' spins add up to less than one, and H's small sphere holds only about 37% of a neutral H atom's. The spread is the share of the atoms over which the spin lies, by the participation ratio of their spins' sizes. The pattern's standard deviation is that in field of all the ESR lines together, resolved splittings included, from the couplings of all the cell's In, Ga and H, taken as those isotopes, over all directions, at a g of 2 and in a much greater field. It isn't one line's width, and where one nucleus gives most of it, ESR may see separate lines. In, Ga and Zn count as bonded to O within 2.65, 2.35 and 2.5 Å, and to H within 2.45, 2.2 and 2.25, and H to O within 1.3. Such a form is almost never the stable one, and many sites have none. Of about 2,100, 99% lay over the mean of the two neighbouring charges in HSE06, and a neutral H atom by 1.7 to 3.2 eV. In eight small radicals in r²SCAN, each element's largest principal values were on average within 3% of those of PySCF with all electrons. In another, whose spin lies in a p orbital of O, r²SCAN's isotropic part there was 50% too large, and HSE06's 4%. At a Zn with spin in its d shell, the core's term that is left out can exceed the isotropic coupling. In six defects' cells in r²SCAN, four k-points moved the largest isotropic coupling by at most 3%, though in three the gap closed, so a larger cell, which wasn't tried, might not hold the electron so. LAK's and HSE06's values are at r²SCAN's structure, and would differ at their own. No second code has repeated a film. Against the largest principal values at ten nuclei, of interstitial Zn in ZnSe, H in CaF₂, muonium in MgO and the radicals ZnH, GaO and InO, HSE06's median miss was 5%, with eight within 30%, which passes our bars of 15% and three quarters. r²SCAN's was 5%, and LAK's 6%. But the only Ga and In among them, in GaO and InO, were 46 and 68% too small in HSE06, 30 and 44% in r²SCAN, and 10 and 12% in LAK. We found no measured coupling of a vacancy, or in a film."], "members": [{"member": "cell 1, site 136, Ga 41 (3 O)", "r²SCAN": 1445.0, "LAK": 1490.0, "HSE06": 1492.0}, {"member": "cell 2, site 98, Ga 40 (3 O)", "note": "Its form is shallow in r²SCAN, and may ionise in a larger cell.", "r²SCAN": 1057.0, "LAK": 1129.0, "HSE06": 1061.0}, {"note": "Its form lies over another that a wider search found at its site."}, {"member": "cell 3, site 118, Ga 49 (3 O)", "r²SCAN": 1330.0, "LAK": 1381.0, "HSE06": 1327.0}, {"note": "Its form lies over another that a wider search found at its site."}, {"member": "cell 6, site 161, Ga 32 (4 O)", "note": "Its form is shallow in r²SCAN, and may ionise in a larger cell.", "r²SCAN": 3121.0, "LAK": 3364.0, "HSE06": 3299.0}, {"member": "cell 7, site 159, Ga 27 (3 O and 1 H)", "note": "Its form is shallow in r²SCAN, and may ionise in a larger cell. Its form is a separate and much higher structure.", "r²SCAN": 3468.0, "LAK": 3713.0, "HSE06": 3704.0}, {"member": "cell 7, site 89, Ga 28 (3 O and 1 H)", "note": "Its form is shallow in r²SCAN, and may ionise in a larger cell.", "r²SCAN": 2507.0, "LAK": 2714.0, "HSE06": 2580.0}, {"member": "cell 8, site 113, Ga 30 (3 O)", "note": "Its form is shallow in r²SCAN, and may ionise in a larger cell.", "r²SCAN": 2092.0, "LAK": 2243.0, "HSE06": 2217.0}, {"note": "Its form lies over another that a wider search found at its site.", "r²SCAN": 4035.0, "LAK": 4148.0, "HSE06": 4143.0}]}, {"quantity": "¹H's isotropic coupling at an H that isn't a hydroxyl's at charge 0 (with one electron trapped on metals), in MHz", "methods_and_checks": ["Plane-wave PAW DFT in VASP 6.6.1, with the potentials In_d, Ga_d_GW, Zn, O and H, at 450 eV, in a periodic amorphous cell of about 72 metal atoms, made self-consistent at the one k-point (¼, ¼, ¼). Each run begins with a rough one in PBEsol, which in a charged cell gives a BRMIX warning, as it starts from neutral atoms. Every run is a single point at a structure that r²SCAN relaxed in our DFT code, in a cell that a learned potential had quenched. A defect's structure is a minimum from a search about one site. It needn't be the lowest there, nor its charge the stable one. The cell has one defect for about 100 O, and a uniform background cancels any charge. Its O are matched to the perfect film's by the least movement, which also names any vacant site, and a distance from the defect is from the nearest of that site and its H. r²SCAN and LAK are meta-GGAs, and HSE06 is a screened hybrid. A hyperfine coupling, as ESR or ENDOR sees it, is between the cell's one unpaired electron and a nucleus, with the atoms at rest, scalar relativity and no spin–orbit coupling. It has an isotropic (Fermi contact) part and a dipolar one, and its principal values include both. The core's polarisation is included for O, and left out for the metals. The nuclear g-factors are 5.586 for ¹H, −0.758 for ¹⁷O, 1.231 for ¹¹⁵In, 1.344 for ⁶⁹Ga and 0.350 for ⁶⁷Zn, from PySCF's table. An atom's spin is that within its own sphere, so the atoms' spins add up to less than one, and H's small sphere holds only about 37% of a neutral H atom's. The spread is the share of the atoms over which the spin lies, by the participation ratio of their spins' sizes. The pattern's standard deviation is that in field of all the ESR lines together, resolved splittings included, from the couplings of all the cell's In, Ga and H, taken as those isotopes, over all directions, at a g of 2 and in a much greater field. It isn't one line's width, and where one nucleus gives most of it, ESR may see separate lines. In, Ga and Zn count as bonded to O within 2.65, 2.35 and 2.5 Å, and to H within 2.45, 2.2 and 2.25, and H to O within 1.3. Such a form is almost never the stable one, and many sites have none. Of about 2,100, 99% lay over the mean of the two neighbouring charges in HSE06, and a neutral H atom by 1.7 to 3.2 eV. In eight small radicals in r²SCAN, each element's largest principal values were on average within 3% of those of PySCF with all electrons. In another, whose spin lies in a p orbital of O, r²SCAN's isotropic part there was 50% too large, and HSE06's 4%. At a Zn with spin in its d shell, the core's term that is left out can exceed the isotropic coupling. In six defects' cells in r²SCAN, four k-points moved the largest isotropic coupling by at most 3%, though in three the gap closed, so a larger cell, which wasn't tried, might not hold the electron so. LAK's and HSE06's values are at r²SCAN's structure, and would differ at their own. No second code has repeated a film. Against the largest principal values at ten nuclei, of interstitial Zn in ZnSe, H in CaF₂, muonium in MgO and the radicals ZnH, GaO and InO, HSE06's median miss was 5%, with eight within 30%, which passes our bars of 15% and three quarters. r²SCAN's was 5%, and LAK's 6%. But the only Ga and In among them, in GaO and InO, were 46 and 68% too small in HSE06, 30 and 44% in r²SCAN, and 10 and 12% in LAK. We found no measured coupling of a vacancy, or in a film."], "members": [{"r²SCAN": 41.0, "LAK": 37.0, "HSE06": 31.0}, {"note": "Its form is shallow in r²SCAN, and may ionise in a larger cell. Its form lies over another that a wider search found at its site.", "r²SCAN": 43.0, "LAK": 35.0, "HSE06": 35.0}, {"note": "Its form is shallow in r²SCAN, and may ionise in a larger cell.", "r²SCAN": 49.0}, {"note": "Its form lies over another that a wider search found at its site."}, {"r²SCAN": 7.0, "LAK": 6.0, "HSE06": 6.0}, {"r²SCAN": -5.0, "LAK": -5.0, "HSE06": -3.0}, {"r²SCAN": 147.0, "HSE06": 134.0}, {"note": "Its form is shallow in r²SCAN, and may ionise in a larger cell.", "r²SCAN": 21.0, "LAK": 19.0, "HSE06": 15.0}, {"r²SCAN": 9.0, "LAK": 10.0, "HSE06": 7.0}, {"note": "Its form lies over another that a wider search found at its site."}, {"note": "Its form is shallow in r²SCAN, and may ionise in a larger cell.", "r²SCAN": 18.0, "LAK": 15.0, "HSE06": 15.0}, {"r²SCAN": 8.0, "LAK": 7.0, "HSE06": 6.0}, {"note": "Its form is shallow in r²SCAN, and may ionise in a larger cell.", "r²SCAN": 93.0, "LAK": 90.0, "HSE06": 79.0}, {"note": "Its form is shallow in r²SCAN, and may ionise in a larger cell. Its form is a separate and much higher structure.", "LAK": 14.0}, {"note": "Its form is shallow in r²SCAN, and may ionise in a larger cell.", "r²SCAN": 51.0, "LAK": 31.0, "HSE06": 35.0}, {"note": "Its form lies over another that a wider search found at its site.", "LAK": 18.0, "HSE06": 18.0}, {"note": "Its form is shallow in r²SCAN, and may ionise in a larger cell.", "LAK": 126.0, "HSE06": 127.0}, {"note": "Its form lies over another that a wider search found at its site.", "r²SCAN": 13.0, "LAK": 15.0, "HSE06": 10.0}, {"r²SCAN": 41.0, "LAK": 41.0}]}, {"quantity": "¹¹⁵In's isotropic coupling at the metal with the most spin at charge 0 (with one electron trapped on metals), in MHz", "methods_and_checks": ["Plane-wave PAW DFT in VASP 6.6.1, with the potentials In_d, Ga_d_GW, Zn, O and H, at 450 eV, in a periodic amorphous cell of about 72 metal atoms, made self-consistent at the one k-point (¼, ¼, ¼). Each run begins with a rough one in PBEsol, which in a charged cell gives a BRMIX warning, as it starts from neutral atoms. Every run is a single point at a structure that r²SCAN relaxed in our DFT code, in a cell that a learned potential had quenched. A defect's structure is a minimum from a search about one site. It needn't be the lowest there, nor its charge the stable one. The cell has one defect for about 100 O, and a uniform background cancels any charge. Its O are matched to the perfect film's by the least movement, which also names any vacant site, and a distance from the defect is from the nearest of that site and its H. r²SCAN and LAK are meta-GGAs, and HSE06 is a screened hybrid. A hyperfine coupling, as ESR or ENDOR sees it, is between the cell's one unpaired electron and a nucleus, with the atoms at rest, scalar relativity and no spin–orbit coupling. It has an isotropic (Fermi contact) part and a dipolar one, and its principal values include both. The core's polarisation is included for O, and left out for the metals. The nuclear g-factors are 5.586 for ¹H, −0.758 for ¹⁷O, 1.231 for ¹¹⁵In, 1.344 for ⁶⁹Ga and 0.350 for ⁶⁷Zn, from PySCF's table. An atom's spin is that within its own sphere, so the atoms' spins add up to less than one, and H's small sphere holds only about 37% of a neutral H atom's. The spread is the share of the atoms over which the spin lies, by the participation ratio of their spins' sizes. The pattern's standard deviation is that in field of all the ESR lines together, resolved splittings included, from the couplings of all the cell's In, Ga and H, taken as those isotopes, over all directions, at a g of 2 and in a much greater field. It isn't one line's width, and where one nucleus gives most of it, ESR may see separate lines. In, Ga and Zn count as bonded to O within 2.65, 2.35 and 2.5 Å, and to H within 2.45, 2.2 and 2.25, and H to O within 1.3. Such a form is almost never the stable one, and many sites have none. Of about 2,100, 99% lay over the mean of the two neighbouring charges in HSE06, and a neutral H atom by 1.7 to 3.2 eV. In eight small radicals in r²SCAN, each element's largest principal values were on average within 3% of those of PySCF with all electrons. In another, whose spin lies in a p orbital of O, r²SCAN's isotropic part there was 50% too large, and HSE06's 4%. At a Zn with spin in its d shell, the core's term that is left out can exceed the isotropic coupling. In six defects' cells in r²SCAN, four k-points moved the largest isotropic coupling by at most 3%, though in three the gap closed, so a larger cell, which wasn't tried, might not hold the electron so. LAK's and HSE06's values are at r²SCAN's structure, and would differ at their own. No second code has repeated a film. Against the largest principal values at ten nuclei, of interstitial Zn in ZnSe, H in CaF₂, muonium in MgO and the radicals ZnH, GaO and InO, HSE06's median miss was 5%, with eight within 30%, which passes our bars of 15% and three quarters. r²SCAN's was 5%, and LAK's 6%. But the only Ga and In among them, in GaO and InO, were 46 and 68% too small in HSE06, 30 and 44% in r²SCAN, and 10 and 12% in LAK. We found no measured coupling of a vacancy, or in a film."], "members": [{"r²SCAN": 7409.0, "LAK": 7766.0, "HSE06": 7665.0}, {"member": "cell 2, site 126, In 11 (4 O and 1 H)", "note": "Its form is shallow in r²SCAN, and may ionise in a larger cell. Its form lies over another that a wider search found at its site.", "r²SCAN": 3712.0, "LAK": 3704.0, "HSE06": 3993.0}, {"member": "cell 3, site 150, In 1 (4 O)", "r²SCAN": 5034.0, "LAK": 5201.0, "HSE06": 5349.0}, {"member": "cell 4, site 139, In 10 (4 O and 1 H)", "r²SCAN": 2946.0, "LAK": 2890.0, "HSE06": 3245.0}, {"member": "cell 4, site 81, In 13 (5 O)", "note": "Its form is shallow in r²SCAN, and may ionise in a larger cell.", "r²SCAN": 7073.0, "LAK": 7480.0, "HSE06": 7596.0}, {"member": "cell 5, site 151, In 3 (4 O)", "r²SCAN": 2213.0, "LAK": 2115.0, "HSE06": 2311.0}, {"note": "Its form is shallow in r²SCAN, and may ionise in a larger cell.", "r²SCAN": 2163.0, "LAK": 2169.0, "HSE06": 2393.0}, {"r²SCAN": 5231.0, "LAK": 5445.0, "HSE06": 5520.0}, {"member": "cell 7, site 97, In 13 (4 O)", "note": "Its form lies over another that a wider search found at its site.", "r²SCAN": 3006.0, "LAK": 3018.0, "HSE06": 3242.0}, {"member": "cell 8, site 91, In 6 (4 O)", "r²SCAN": 8107.0, "LAK": 8607.0, "HSE06": 8398.0}], "agreement": {"margin": 10.0, "all methods": {"on_each_member's_sign": {"agree": 10, "disagree": 0}, "on_each_pair's_order": {"agree": 43, "disagree": 1, "too_close_to_tell": 1}}, "LAK against r²SCAN": {"on_each_member's_sign": {"agree": 10, "disagree": 0}, "on_each_pair's_order": {"disagree": 1}, "mean_difference": 150.0, "mean_absolute_difference_as_percent_of_the_mean_size": 3.9, "mean_absolute_difference_in_changes_between_members_as_percent_of_their_mean_size": 9.5}, "HSE06 against r²SCAN": {"on_each_member's_sign": {"agree": 10, "disagree": 0}, "on_each_pair's_order": {"agree": 43, "disagree": 1, "too_close_to_tell": 1}, "mean_difference": 282.0, "mean_absolute_difference_as_percent_of_the_mean_size": 6.0, "mean_absolute_difference_in_changes_between_members_as_percent_of_their_mean_size": 4.1}}}]}